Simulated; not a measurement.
{"film": "amorphous In–Ga–Zn oxide (In:Ga:Zn = 10:1:1)", "defect": "one H in an oxygen vacancy", "method": "Plane-wave PAW DFT in VASP 6.6.1, with the potentials In_d, Ga_d_GW, Zn, O and H, at 450 eV, in a periodic amorphous cell of about 72 metal atoms, made self-consistent at the one k-point (¼, ¼, ¼). Each run begins with a rough one in PBEsol, which in a charged cell gives a BRMIX warning, as it starts from neutral atoms. Every run is a single point at a structure that r²SCAN relaxed in our DFT code, in a cell that a learned potential had quenched. A defect's structure is a minimum from a search about one site. It needn't be the lowest there, nor its charge the stable one. The cell has one defect for about 100 O, and a uniform background cancels any charge. Its O are matched to the perfect film's by the least movement, which also names any vacant site, and a distance from the defect is from the nearest of that site and its H. r²SCAN and LAK are meta-GGAs, and HSE06 is a screened hybrid. A shift is a core electron's binding energy, as XPS sees it, less its element's mean in the perfect cell. An initial-state shift has no hole, and is that of the depth of r²SCAN's 1s level, for the metals too. A shift with the hole comes from the cost in total energy of taking an electron from one atom's O 1s, In 3d, Ga 2p or Zn 2p shell and out of the cell, while the valence electrons relax, without spin, and the atoms and the other core electrons are held. That cost less the 1s level's depth is set against its mean over eight O, or two atoms of that metal, drawn at random from the perfect cell, and the difference is added to the initial-state shift. A defect's cell is aligned with the perfect one on the levels of the half of the atoms that lie furthest from the defect. The atoms described are any hydroxyl's O, the nearest metal to any H on metal and, where electrons are trapped, the nearby metal or pair of metals whose spheres gain most s electrons in r²SCAN. Beside an H, those must also match the metals that hold the electrons in our DFT code. If that leaves no O or no metal, the most changed one is added, which is that within 4 Å whose 1s level the defect moves most, up or down. In, Ga and Zn count as bonded to O within 2.65, 2.35 and 2.5 Å, and to H within 2.45, 2.2 and 2.25, and H to O within 1.3.", "film's_making": "The film is modelled by 7 cubic, periodic and stoichiometric cells of 177 atoms, with no surface and no hydrogen of their own. A learned potential cooled each from a melt, at 30 K/ps from 1,900 to 700 K, at no pressure. Most compositions were cooled more slowly, but those like this one then tend to crystallise. 1 more of this film's cells was dropped for beginning to crystallise. r²SCAN relaxed the cells to zero pressure, though a cube keeps a shear stress of about 1 GPa, and aged them: it put a vacancy (neutral, and +2) or a proton at each O, or a hydride beside each metal atom, relaxed, undid that and relaxed again, and kept any form that was over 0.04 eV lower with no O–O or metal–metal bond. A wider search can still find lower ones. A sputtered or ALD film isn't made so, and its structure may differ.", "known_errors": "An initial-state shift can have the wrong sign beside a defect: in our first 450 or so defects, r²SCAN's hole added 0.4 to 1.0 eV at a hydroxyl, and took 0.3 to 1.0 eV from a metal with trapped electrons, 0.2 ± 0.1 from a hydride's metal and 0.1 ± 0.2 from an O beside a vacancy. Beside a charged defect that was alone, with no free carriers, the shifts would be roughly 0.2 eV higher for each positive charge and lower for each negative one, which can be 100% of them, and that isn't added. The few drawn atoms leave the zero of the shifts with a hole unsure by about 0.04 eV, or 8% of a shift of 0.5 eV. In five defects' cells, a cutoff of 600 eV or four k-points moved r²SCAN's shifts by at most 0.01 eV, or 2% of their mean size. Between gases, such shifts were within about 5% of those of PySCF with all electrons, though each metal had only two or three gases. No larger cell was tried, and no second code has repeated a film.", "lab_check": "Against hydroxyls' measured O 1s shifts in eight crystalline hydroxides and oxyhydroxides, r²SCAN's were 14% (0.16 eV) off on average, mostly too small, which passes our bar of 25%. LAK's and HSE06's were 12% off. In amorphous InGaZnO₄, ZnGa₂O₄ and ZnAl₂O₄, seven separations of O 1s from a metal's line, less the same in that metal's own oxide, were 92% (0.23 eV) off in r²SCAN, which misses that bar, though the sources themselves scatter by 0.1 to 0.3 eV. The shifts of metal–metal bonds in GaSe and InSe had the right sign and were 33% too small, but are too few for a test. No shift at a vacancy or a hydride was checked.", "series": "XPS shifts: single H atoms in oxygen vacancies in amorphous In–Ga–Zn oxide (In:Ga:Zn = 10:1:1)", "cell": {"name": "cell 4, site 117", "atoms_with_no_defect": "In60 Ga6 Zn6 O105", "side_Å": 13.36, "film's_density_g/cm³": 6.57}, "charge": "−1", "hydrogen_is": "H on metal", "metals_about_the_vacant_site_in_the_perfect_film": "In3", "atoms_within_4_Å_of_the_defect_or_described_below,_by_their_numbers_in_this_cell,_xyz_in_Å": "the vacant site: -0.25 -0.08 -0.32; H 176: 0.00 0.00 0.00; In 51: 0.87 -1.43 0.79; In 33: 1.12 0.67 -1.70; O 89: 1.91 -1.23 -1.17; O 103: 1.92 1.98 -0.33; O 79: -0.28 0.36 -3.14; O 173: -2.42 1.59 -1.23; O 98: -0.76 -1.96 2.11; O 93: -0.08 -3.06 -0.87; In 44: -2.27 0.08 -2.61; O 156: -0.47 2.94 1.26; O 154: 2.50 -0.62 2.08; O 112: -2.57 0.66 2.01; O 150: -2.72 -1.75 -1.87; Ga 61: -2.15 -1.00 2.72; Ga 65: 1.28 3.31 0.81; In 10: 0.98 -2.63 -2.62; In 59: -1.99 3.37 -0.13; In 17: -1.45 2.18 2.95; O 100: 1.44 -3.36 1.52", "about_this_form": ["A wider search in r²SCAN has since found a lower form at this site and charge.", "In r²SCAN this form's highest filled level lies over the conduction edge or within 0.3 eV of it, so in a larger cell the band may take its electrons.", "Its H is bonded as at charge +1, and metals nearby trap the two further electrons. Except in Ga-rich films with no In, such forms nearly always lie over their site's form at +1 in HSE06, even with the Fermi level at the conduction edge.", "The film doesn't go back once this defect is undone, so its changes include a lasting rearrangement."], "atoms": [{"line": "O 1s of atom 156", "is": "the most changed O within 4 Å", "neighbours_(and_how_many_O_each_metal_has)": "Ga at 1.85 Å (4 O), In at 2.09 Å (4 O), In at 2.11 Å (3 O)", "from_the_defect_Å": 3.23, "in_the_perfect_film": "Ga at 1.88 Å (4 O), In at 2.06 Å (4 O), In at 2.07 Å (5 O)", "moved_from_there_Å": 0.04, "initial-state_shift_in_r²SCAN_eV": 0.34, "of_which_the_change_from_the_perfect_film_eV": -0.51, "shift_with_the_hole_eV": {"r²SCAN": 0.24, "LAK": 0.18, "HSE06": 0.15}}, {"line": "In 3d of atom 51", "is": "the nearest metal to an H on metal", "neighbours": "O at 2.13, 2.16, 2.23, 2.23 and 2.51 Å; H at 1.85 Å; nearest metal In at 3.27 Å", "from_the_defect_Å": 1.85, "in_the_perfect_film": "O at 2.12, 2.16, 2.16, 2.21, 2.25 and 2.40 Å; nearest metal In at 3.33 Å", "moved_from_there_Å": 0.12, "initial-state_shift_in_r²SCAN_eV": 0.12, "of_which_the_change_from_the_perfect_film_eV": 0.18, "shift_with_the_hole_eV": {"r²SCAN": -0.02, "LAK": -0.02, "HSE06": -0.03}}, {"line": "In 3d of atom 59", "is": "a metal with a share of the trapped electrons", "neighbours": "O at 2.07, 2.11 and 2.13 Å; nearest metal In at 3.17 Å", "from_the_defect_Å": 3.86, "in_the_perfect_film": "O at 2.01, 2.03, 2.04 and 2.06 Å; nearest metal In at 3.39 Å", "moved_from_there_Å": 2.14, "s_electrons_gained_in_r²SCAN": 0.14, "initial-state_shift_in_r²SCAN_eV": 0.39, "of_which_the_change_from_the_perfect_film_eV": 0.28, "shift_with_the_hole_eV": {"r²SCAN": -1.03, "LAK": -1.1, "HSE06": -1.24}}], "other_atoms_within_4_Å": {"columns": "the atom (and its neighbours), its distance from the defect in Å, its initial-state shift in r²SCAN, and the change in that from the perfect film, in eV", "rows": ["In 33 (4 O and 1 H, was 5 O) 2.08 0.30 0.47", "O 89 (In3Zn) 2.56 0.11 0.05", "O 103 (In2Ga) 2.78 0.13 0.09", "O 79 (In3) 2.85 0.22 0.22", "O 173 (In3) 2.88 -0.02 -0.27", "O 98 (In2Ga) 2.98 -0.10 0.00", "O 93 (In4) 3.04 0.10 0.04", "In 44 (4 O) 3.05 -0.13 -0.04", "O 154 (In3) 3.31 -0.04 -0.04", "O 112 (In2Ga) 3.33 -0.07 -0.22", "O 150 (In2Zn) 3.36 -0.58 -0.08", "Ga 61 (4 O) 3.61 -0.17 0.03", "Ga 65 (4 O) 3.64 0.18 -0.13", "In 10 (5 O) 3.65 0.09 0.02", "In 17 (4 O, was 5 O) 3.94 0.49 0.05", "O 100 (In4) 3.96 -0.07 -0.10"]}, "initial-state_shifts_in_r²SCAN_of_the_cell's_104_O": {"mean_change_from_the_perfect_film_of_the_11_within_4_Å_eV": -0.07, "greatest_eV": {"here": 0.65, "at_the_same_sites_in_the_perfect_film": 0.85}, "number_over_+0.8_eV": {"here": 0, "at_the_same_sites_in_the_perfect_film": 1}}, "rough_addition_to_the_shifts_beside_the_defect_if_it_were_alone,_with_no_background_or_free_carriers,_as_a_point_charge_in_the_film's_calculated_static_permittivity_eV": -0.17, "mean_seconds_for_one_hole_on_16_vCPUs,_with_the_last_two_starting_from_r²SCAN's_orbitals": {"the start in PBEsol": 245, "r²SCAN": 437, "LAK": 556, "HSE06": 2757}, "run_times": ["r²SCAN ground state, with core levels and field gradients, in VASP, 2 runs (177 atoms): 661 to 672 s each on 16 vCPUs (AMD EPYC, Intel Xeon).", "single points with a core hole in r²SCAN, then LAK, then HSE06, in VASP, 3 runs (177 atoms): 3,886 to 4,100 s each on 16 vCPUs (AMD EPYC, Intel Xeon).", "LAK ground state, with core levels and field gradients, in VASP (177 atoms): 1,043 s on 16 vCPUs (AMD EPYC).", "HSE06 ground state, with core levels and field gradients, in VASP (177 atoms): 3,163 s on 16 vCPUs (AMD EPYC)."]}